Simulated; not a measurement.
{"formula": "Rb2CaBe2Se4", "space_group": "C2/m", "property": "electric field gradients and quadrupole couplings", "method": {"name": "r²SCAN+rVV10", "program": "dft", "known_error": "In our tests on 74 crystals, 83 quadrupole couplings of various elements lay typically 10% from the measured ones, and within 25% four times in five, though small ones can be far off."}, "notes": ["The gradients are for atoms at rest. Vzz is the tensor's principal value of largest size. A coupling is the size of eQVzz/h, for the isotope's tabulated quadrupole moment Q (Stone, IAEA, INDC(NDS)-0833, 2021). A site's number counts its element's sites in the structure's order.", "The remaining notes are on the crystal's structure and ground state.", "The gap in r²SCAN+rVV10 is typically 20 to 30% too narrow, by our tests."], "structure": {"cell": {"a": 15.325, "b": 3.958, "c": 8.004, "beta": 110.07}, "sites": [["Rb", "4i", 0.1291, 0, 0.5362], ["Ca", "2a", 0, 0, 0], ["Be", "4i", 0.3256, 0, 0.0322], ["Se", "4i", 0.2076, 0, 0.1472], ["Se", "4i", 0.4655, 0, 0.2285]], "relaxed_in": "r²SCAN+rVV10", "starting_structure": "a calculated one from the Alexandria database"}, "values": {"sites": {"Rb": {"Vzz_1e21_V_per_m2": -3.24, "asymmetry": 0.19, "Vzz_axis": "at 62° to its shortest bond (to Se)", "isotope": "87Rb", "quadrupole_coupling_size_MHz": 10.4, "highest_NQR_line_MHz": 5.25}, "Ca": {"Vzz_1e21_V_per_m2": 3.57, "asymmetry": 0.18, "isotope": "43Ca", "quadrupole_coupling_size_MHz": 3.53, "highest_NQR_line_MHz": 0.753}, "Be": {"Vzz_1e21_V_per_m2": -0.31, "asymmetry": 0.12, "isotope": "9Be", "quadrupole_coupling_size_MHz": 0.398, "highest_NQR_line_MHz": 0.2}, "Se1": {"Vzz_1e21_V_per_m2": -8.7, "asymmetry": 0.73}, "Se2": {"Vzz_1e21_V_per_m2": 12.9, "asymmetry": 0.36}}}, "ground_state": {"method": "r²SCAN+rVV10", "program": "dft", "energy_above_hull_meV_per_atom": 35, "magnetic_order": "none"}, "run_times": {"this_property": ["r²SCAN+rVV10 single point with electric field gradients (9 atoms, 200 k-points): 9 s on 16 vCPUs (Intel Xeon)."]}}